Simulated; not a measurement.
{"formula": "Cu3NbSeS3", "space_group": "R3m", "property": "surface energy and band edges", "of": {"face": "(0 2 -2 1)", "terminations": ["Nb, with 2 S at 0.75 Å beneath it as cut", "3 Cu, with SeS at 0.73 Å beneath it as cut"]}, "method": {"name": "r²SCAN on a slab", "program": "dft"}, "notes": ["The cut breaks 3.8 Cu–S (2.35 Å), 1.9 Cu–Se (2.49 Å) and 1.9 Nb–S (2.31 Å) bonds per nm², besides 5.7 Cu–Nb (2.75 to 2.78 Å) contacts, for the two new faces together.", "The slab's two sides differ, so its energy and stress are their means, and any pair of numbers is in the order of the terminations.", "The slab is bare and stoichiometric. A learned potential (PET-OMat) chose its cut.", "The remaining notes are on the crystal's structure and ground state.", "r²SCAN puts Cu's and Ag's filled d levels too high, so such a compound's gap is typically 0.6 to 1.1 eV too narrow, and can close."], "caution": "Some of these results are doubtful; see the notes after them.", "values": {"mean_surface_energy_J_per_m2": null, "ionisation_energy_eV": null, "electron_affinity_eV": null}, "structure": {"cell": {"a": 7.885, "c": 9.412}, "sites": [["Cu", "9b", 0.1637, 0.8363, 0], ["Nb", "3a", 0, 0, 0.1705], ["Se", "3a", 0, 0, 0.4296], ["S", "9b", 0.1743, 0.8257, 0.7528]], "relaxed_in": "r²SCAN", "starting_structure": "a calculated one from the Open Quantum Materials Database", "slab": {"atoms": 48, "thickness_A": 19.3, "surface_cell": {"a": 7.75, "b": 7.75, "gamma": 118.9}}}, "ground_state": {"method": "r²SCAN", "program": "dft", "energy_above_hull_meV_per_atom": 0, "magnetic_order": "none"}, "notes_on_the_results": {"notes": ["As cut, the slab has an electric field inside, from a polar cut or from charge that passes between its sides, and it wasn't relaxed. Another termination of this face needn't have one. Such a field tilts a slab's levels, and makes its energy depend on its thickness. So its figures are unreliable, and none is given as a value."], "on_the_method": {"known_error": "None applies, since it gives no value."}}, "run_times": {"this_property": ["The learned potential PET-OMat, first guess at the structure, which DFT may not use (8 atoms): 11 s on 4 vCPUs (AMD EPYC).", "The learned potential PET-OMat, screening and relaxations of candidate slabs, 4 runs (at most 128 atoms): from 76 s (1 face) to 5.0 min (12 faces) on 16 vCPUs (AMD EPYC), summing to 9.1 min.", "r²SCAN single point, 11 runs: from 16 s (32 atoms, 16 k-points, cell with vacuum) to 91 s (48 atoms, 49 k-points, cell with vacuum) on 16 vCPUs (AMD EPYC), summing to 7.5 min.", "r²SCAN single point, 13 runs: from 9 s (8 atoms, 72 k-points) to 81 s (8 atoms, 1,029 k-points) on 4 vCPUs (AMD EPYC), summing to 7.5 min.", "r²SCAN relaxation in a fixed cell, 6 runs (9 k-points, cell with vacuum): from 19 s (24 atoms, 5 steps) to 63 s (64 atoms, 5 steps) on 16 vCPUs (AMD EPYC), summing to 3.5 min.", "r²SCAN single point with band energies, 3 runs (cell with vacuum): from 61 s (40 atoms, 12 k-points, bands at 29 k-points) to 92 s (64 atoms, 9 k-points, bands at 16 k-points) on 16 vCPUs (AMD EPYC), summing to 3.8 min.", "r²SCAN single point with band energies (8 atoms, 54 k-points, bands at 1 k-point): 8 s on 4 vCPUs (AMD EPYC).", "HSE06 single point with band energies (8 atoms, 54 k-points, bands at 4 k-points): 24 s on 16 vCPUs (AMD EPYC).", "HSE06 single point, 3 runs (cell with vacuum): from 44 s (24 atoms, 6 k-points) to 81 s (48 atoms, 4 k-points) on 16 vCPUs (AMD EPYC), summing to 2.8 min.", "Together these used 7.7 vCPU-hours.", "These runs were for 6 cuts of its faces together."]}}